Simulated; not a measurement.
{"formula": "Pd2In2O7", "space_group": "Fd-3m", "property": "Seebeck coefficient against doping and temperature", "of": {"carriers": "holes"}, "method": {"name": "Boltzmann equation at a constant relaxation time, on HSE06's bands with spin–orbit coupling", "program": "The DFT code and BoltzTraP2 26.3.1", "known_error": "In our only tests with gaps over 1 eV in r²SCAN, on three oxides and TiCoSb, whose gaps reach 2.2 eV, it fell short of all 14 measured coefficients, typically by a third. Our tests had bands that were fitted to HSE06's levels at fewer k-points."}, "notes": ["Each mass is that of one parabolic band with as many holes and the same conductivity or Seebeck coefficient.", "While one sign of carrier conducts, the coefficient depends on how the relaxation time changes with energy, and not on its length. The second set of values has scattering in proportion to the density of states, which in doped crystals missed measurements by more, nearly always falling short, and sometimes had the wrong sign.", "Doping only moves the Fermi level in the static crystal's bands, which is crude at 10²¹ per cm³. Phonon drag and polarons are left out, and whether the crystal can be so doped or so heated isn't calculated.", "The remaining notes are on the crystal's structure and ground state.", "The gap of an oxide of Zn, Cd, In or tetravalent Sn in r²SCAN is often half the real one."], "caution": "Some of these results are doubtful; see the notes after them.", "structure": {"origin_choice": 2, "cell": {"a": 9.943}, "sites": [["Pd", "16c", 0, 0, 0], ["In", "16d", 0.5, 0.5, 0.5], ["O", "8b", 0.375, 0.375, 0.375], ["O", "48f", 0.3413, 0.125, 0.125]], "relaxed_in": "r²SCAN", "starting_structure": "a calculated one from the Alexandria database"}, "values": {"net_doping_per_cm3": [1e+18, 1e+19, 1e+20, 1e+21], "seebeck_coefficient_microvolt_per_K": {"300 K": [678, 480, 293, 140], "600 K": [802, 604, 407, 221], "900 K": [859, 661, 463, 269]}, "seebeck_coefficient_with_scattering_by_density_of_states_microvolt_per_K": {"300 K": [562, 365, 182, 67], "600 K": [696, 498, 304, 132], "900 K": [772, 574, 377, 190]}, "conductivity_over_relaxation_time_1e18_per_ohm_m_s": {"300 K": [0.01, 0.1, 0.98, 9.2], "600 K": [0.0081, 0.08, 0.8, 7.5], "900 K": [0.0063, 0.063, 0.63, 6.0]}, "fermi_level_below_the_valence_band_top_eV": {"300 K": [-0.12, -0.07, 0.0, 0.08], "600 K": [-0.33, -0.21, -0.09, 0.04], "900 K": [-0.57, -0.39, -0.21, -0.03]}, "conductivity_mass_in_electron_masses": {"300 K": [2.8, 2.8, 2.9, 3.1], "600 K": [3.5, 3.5, 3.5, 3.8], "900 K": [4.4, 4.4, 4.5, 4.7]}, "seebeck_mass_in_electron_masses": {"300 K": [4.2, 4.2, 4.5, 5.5], "600 K": [5.5, 5.5, 5.5, 5.7], "900 K": [5.7, 5.7, 5.7, 5.7]}, "highest_power_factor_over_relaxation_time_1e10_W_per_m_K2_s": {"300 K": 18, "600 K": 37, "900 K": 44}, "doping_at_that_power_factor_per_cm3": {"300 K": 1e+21, "600 K": 1e+21, "900 K": 1e+21}, "seebeck_coefficient_at_that_power_factor_microvolt_per_K": {"300 K": 140, "600 K": 221, "900 K": 269}, "gap_of_these_bands_eV": 3.28}, "ground_state": {"method": "r²SCAN", "program": "dft", "energy_above_hull_meV_per_atom": 0, "magnetic_order": "none"}, "notes_on_the_results": {"notes": ["HSE06's levels were calculated at every k-point. A rough fit to them, from r²SCAN's bands, served only to choose the first of those k-points.", "The bands have a gap of 3.28 eV, against a gap of 2.08 eV in r²SCAN with spin–orbit coupling.", "Within 0.3 eV of their top, the valence bands have maxima at Γ (one valley), at Γ (one valley, shared by 2 bands, 0.05 eV lower), at Γ (one valley, 0.12 eV lower) and at Γ (one valley, shared by 2 bands, 0.22 eV lower).", "The sums count the calculated bands' states within 1.2 eV of the band edges, with BoltzTraP2's limit on the Fermi function's argument (fd._FD_XMAX) set to 60. For the second set, our script finds the mean squared velocity at each energy in bins of 0.005 meV, on up to eight randomly shifted k-meshes.", "BoltzTraP2 interpolated the bands from 35 k-points that symmetry leaves distinct, and misses further points near the edges by about 2 meV. As a check, the sums were repeated with those further points in the interpolation, with other random shifts. That changes the given tables of Seebeck coefficients and conductivities by 2% or less, with a coefficient's size taken as at least 86 μV/K and at most 500.", "The highest power factor is sought among the dopings of 10¹⁷ to 10²¹ per cm³ that give the coefficient the carriers' own sign, and leave the Fermi level within 0.5 eV of the gap. At 300, 600 and 900 K it is still rising at one of those limits."]}, "run_times": {"this_property": ["r²SCAN+SOC single point with band energies, 4 runs (22 atoms, 4×4×4 k-mesh): from 6 s (bands at 4 k-points) to 28 s (bands at 52 k-points) on 16 vCPUs (AMD EPYC), summing to 57 s.", "Gaussian-process model of a hybrid's correction to the bands, 4 runs: 1 to 3 s each on 4 vCPUs (AMD EPYC), summing to 7 s.", "HSE06+SOC single point with band energies, 5 runs (22 atoms, 16 k-points, light settings): from 64 s (bands at 9 k-points) to 2.1 min (bands at 6 k-points) on 32 vCPUs (Intel Xeon), summing to 7.3 min.", "HSE06+SOC single point with band energies, 2 runs (22 atoms, 16 k-points, light settings): 4.9 min (bands at 30 k-points) and 5.0 min (bands at 29 k-points) on 32 vCPUs (Intel Xeon).", "BoltzTraP2, band interpolation and Boltzmann transport, 2 runs (22 atoms, 22 bands): 38 s (35 irreducible k-points) and 42 s (59 irreducible k-points) on 4 vCPUs (Intel Xeon).", "BoltzTraP2, band interpolation and search for valleys (22 atoms, 22 bands, 35 irreducible k-points): 3 s on 4 vCPUs (Intel Xeon).", "Together these used 9.5 vCPU-hours."]}}